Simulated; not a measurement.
{"material": "amorphous As₂₇Te₇₃", "family": "selector and phase-change alloys", "design": {"base": "Te", "second": "As", "second_percent": 27, "third": null, "third_percent": 0, "fourth": null, "fourth_percent": 0}, "nominal_atomic_percent": {"As": 27.0, "Te": 73.0}, "method": "One cell of this glass, which learned potentials quenched from the melt and DFT then relaxed. One cell's values scatter about the glass's. The melts were cooled under a load, which was chosen to bring six trial glasses near their measured densities. So fast a quench leaves more disorder than a real glass has, and the composition may really crystallise or unmix. VASP then calculated the cells in r²SCAN+rVV10 at one k-point, without spin. A cell counts as relaxed if no force is over 0.15 eV/Å. A learned potential proposes how the ions follow a strain or a field, and directions in which it slides are pinned. That can leave one cell's modulus a fifth too high. The moduli are Voigt's averages, an upper bound. Neighbours are counted within 0.4 Å of the sum of their covalent radii but not across four-membered rings, and their means are over the atoms. The mean bond length averages each kind of bond's median. The formation energy is from the elements' crystals and molecules, whose runs had their own cutoff and k-meshes, with no correction. The electrons' responses are plain r²SCAN's. The spectrum is of independent electrons on a finer mesh, with the empty bands raised by HSE06's shift. Tauc's line is fitted where α is 100,000 to 400,000 per cm. The index is at 1550 nm, from that spectrum alone. The index leaves out the defects' absorption, below the Tauc gap or under 0.25 eV in r²SCAN. A nearly gapless cell's index can be a fifth from the others'.", "check_against_measurements": {"summary": "Against measurements on chalcogenide films and glasses, this method's mean error, and its root-mean-square error in a change, were: density 3% low and 4% (32 cases, and 1 with no value); Young's modulus 14% low and 20% (32 cases); index 7% high and 11% (18 cases); dielectric constant κ 4% high and 24% (8 cases, and 2 with no value); Tauc gap 22% low and 29% (27 cases). Over amorphous materials of all sorts, they were 1% high and 2% for 50 bond lengths, and 1% high and 13% for 53 coordination numbers. Between like materials the Tauc gap did no better than predicting no change. There were too few cases to judge dielectric constant κ. No formation energy or thermal conductivity was compared.", "properties": {"density": {"bar": "met", "least_change_taken_as_resolved": "10%"}, "Young's modulus": {"bar": "missed, with an error in a change of 20%, against a bar of 13% and 44% for predicting no change", "least_change_taken_as_resolved": "22%"}, "refractive index": {"bar": "missed, with an error in a change of 11%, against a bar of 3.5% and 22% for predicting no change", "least_change_taken_as_resolved": "13%"}, "mean bond length": {"bar": "missed, with an error in a change of 2.7% among films, against a bar of 2% and 22% for predicting no change", "least_change_taken_as_resolved": "4%"}, "mean coordination number": {"bar": "missed, with an error in a change of 13% (15% among films), against a bar of 10% and 69% for predicting no change", "least_change_taken_as_resolved": "17%"}}, "failed": {"Tauc gap, between like materials": "an error in a change of 29%, against a bar of 9% and 24% for predicting no change"}}, "atoms_in_the_cell": {"As": 26, "Te": 71}, "density_g_per_cm3": 5.409, "youngs_modulus_gpa": 14.923, "mean_coordination": 2.351, "mean_bond_length_angstrom": 2.707, "formation_energy_ev_per_atom": 0.116, "refractive_index": 4.306, "tauc_gap_ev": 0.846, "bulk_modulus_gpa": 14.346, "shear_modulus_gpa": 5.625, "hse06_gap_between_levels_at_gamma_ev": 0.963, "failures": ["It gave no response to a field. The electrons didn't reach self-consistency."], "structure_from_the_learned_potential": {"cubic_cell_side_angstrom": 14.681, "positions_angstrom": {"As": [[7.448, 7.687, 2.039], [11.802, 7.067, 6.116], [2.145, 10.231, 13.557], [4.911, 7.794, 10.58], [5.247, 10.951, 5.045], [12.945, 6.405, 11.283], [4.9, 5.295, 10.433], [12.329, 8.299, 9.728], [13.255, 11.183, 14.009], [5.932, 0.226, 1.417], [14.391, 11.83, 3.159], [6.085, 2.317, 0.102], [2.754, 8.15, 9.386], [11.941, 7.364, 13.331], [6.721, 1.638, 12.54], [0.973, 6.425, 12.36], [13.069, 14.248, 7.173], [6.472, 2.438, 7.309], [13.662, 2.852, 1.713], [0.078, 4.943, 1.009], [0.499, 4.337, 5.747], [5.663, 14.065, 12.098], [0.661, 2.103, 3.331], [1.039, 6.276, 4.315], [5.052, 5.295, 12.96], [7.734, 12.839, 12.951]], "Te": [[1.372, 9.734, 2.957], [0.212, 9.61, 11.804], [11.063, 1.249, 3.892], [1.873, 0.714, 1.477], [12.177, 11.692, 1.734], [4.261, 7.831, 2.021], [12.239, 4.03, 3.586], [3.585, 2.391, 10.921], [2.274, 4.701, 2.486], [13.022, 12.097, 9.176], [7.904, 12.978, 3.148], [12.982, 0.78, 13.544], [0.615, 0.992, 7.66], [5.933, 7.661, 4.261], [3.944, 13.846, 7.78], [7.623, 5.283, 10.024], [0.448, 3.957, 13.281], [5.02, 10.459, 0.938], [14.348, 0.577, 11.034], [8.917, 11.973, 10.768], [13.131, 5.075, 7.31], [6.237, 4.515, 4.054], [11.869, 13.066, 12.635], [14.127, 8.227, 14.472], [6.89, 8.267, 8.953], [9.621, 5.831, 5.12], [10.61, 12.834, 5.953], [2.449, 0.028, 11.568], [6.381, 14.16, 9.383], [10.63, 9.498, 12.24], [4.469, 13.352, 14.608], [12.85, 10.625, 4.94], [9.067, 10.338, 3.517], [14.609, 10.873, 7.182], [3.81, 2.079, 7.961], [1.72, 13.975, 5.698], [9.193, 0.042, 7.403], [14.388, 3.093, 9.957], [6.645, 11.182, 9.254], [9.971, 7.365, 2.852], [8.107, 9.651, 5.97], [10.404, 0.553, 1.211], [3.275, 7.112, 13.596], [1.344, 11.705, 10.133], [9.062, 0.478, 12.907], [6.285, 13.343, 5.355], [10.327, 7.285, 8.392], [2.939, 4.954, 6.688], [9.033, 3.093, 1.48], [11.534, 1.368, 8.196], [7.821, 2.527, 9.568], [6.423, 4.991, 6.914], [1.92, 5.708, 9.947], [11.335, 4.36, 11.008], [0.876, 12.421, 14.39], [13.62, 0.137, 4.252], [7.1, 1.867, 4.035], [3.689, 3.17, 13.96], [13.352, 6.802, 3.354], [10.928, 4.742, 0.312], [3.138, 7.773, 6.787], [9.262, 5.075, 12.742], [10.355, 10.499, 7.523], [6.556, 9.441, 13.365], [4.194, 1.117, 3.133], [14.228, 8.047, 7.875], [9.098, 9.697, 14.557], [4.034, 10.843, 7.351], [3.765, 11.071, 11.635], [3.275, 11.741, 3.24], [6.976, 5.297, 1.088]]}}, "structure_relaxed_by_dft": {"cubic_cell_side_angstrom": 15.006, "positions_angstrom": {"As": [[7.709, 8.002, 2.346], [12.083, 7.217, 6.573], [2.229, 10.352, 13.856], [5.02, 7.691, 10.716], [5.268, 11.551, 4.524], [13.248, 6.577, 11.549], [5.153, 5.201, 10.606], [12.49, 8.585, 10.171], [13.636, 11.404, 14.436], [5.981, 0.279, 1.125], [14.66, 11.665, 3.505], [6.253, 2.483, 0.087], [2.751, 7.893, 9.654], [12.424, 7.705, 13.671], [6.979, 1.788, 12.857], [1.088, 6.437, 12.565], [13.597, 14.865, 7.751], [6.76, 2.322, 7.558], [13.824, 3.104, 1.702], [14.868, 5.246, 0.923], [0.183, 4.474, 5.623], [6.153, 14.467, 12.328], [0.647, 2.236, 3.126], [0.757, 6.563, 4.411], [5.21, 5.294, 13.131], [8.195, 13.37, 13.294]], "Te": [[1.521, 9.841, 3.109], [0.381, 9.81, 12.049], [11.653, 1.065, 4.095], [1.842, 0.991, 1.138], [12.597, 11.454, 1.871], [4.348, 8.064, 2.018], [12.478, 4.215, 3.697], [3.887, 2.121, 11.269], [2.063, 5.25, 2.467], [13.991, 13.086, 9.72], [8.052, 13.332, 2.872], [12.896, 0.623, 14.961], [0.65, 1.46, 7.945], [5.954, 8.012, 4.332], [4.041, 14.256, 7.578], [7.81, 5.321, 10.321], [0.514, 4.07, 13.655], [5.181, 10.465, 0.742], [14.84, 0.142, 11.802], [9.032, 12.267, 11.053], [13.374, 5.054, 7.472], [5.371, 3.721, 4.654], [12.139, 13.406, 13.457], [14.731, 8.299, 14.762], [6.709, 8.268, 8.756], [9.859, 6.094, 5.564], [11.075, 13.118, 6.198], [2.56, 14.641, 11.187], [7.768, 14.407, 9.045], [10.485, 10.119, 12.435], [4.571, 13.991, 14.331], [12.985, 10.555, 5.215], [9.302, 10.834, 3.578], [14.651, 10.993, 7.47], [4.217, 1.96, 8.278], [1.64, 14.541, 6.007], [9.671, 0.363, 7.31], [14.326, 2.553, 10.493], [5.878, 10.881, 8.734], [10.131, 7.666, 3.304], [8.075, 10.294, 5.958], [10.56, 0.416, 1.525], [3.444, 7.148, 13.684], [1.87, 11.679, 10.328], [9.378, 0.713, 13.333], [6.345, 13.946, 5.017], [10.588, 7.504, 8.693], [2.614, 4.819, 6.669], [9.089, 4.18, 2.349], [11.825, 1.407, 9.016], [8.063, 2.504, 9.83], [6.496, 4.856, 6.958], [1.891, 5.481, 10.177], [11.505, 4.676, 11.338], [0.972, 12.573, 14.78], [14.246, 0.052, 3.876], [7.527, 2.284, 3.703], [3.868, 3.227, 14.198], [13.403, 6.907, 3.325], [11.602, 5.693, 0.138], [3.026, 7.525, 7.005], [9.581, 5.379, 13.236], [10.221, 10.98, 7.687], [6.748, 9.283, 13.77], [4.028, 0.419, 2.878], [14.492, 8.361, 8.438], [9.246, 9.775, 14.895], [3.894, 11.064, 6.749], [4.021, 10.972, 11.982], [3.1, 12.211, 2.974], [7.167, 5.69, 1.143]]}}, "run_times": ["melt and quench on a learned NEP in LAMMPS, and an anneal on PET-MAD-S 1.6, 6 runs (97 to 103 atoms): 873 to 1,333 s each on 4 vCPUs (AMD EPYC).", "r²SCAN+rVV10 relaxation in VASP, 6 runs (97 to 103 atoms): 1,470 to 2,940 s each on 16 vCPUs (AMD EPYC, Intel Xeon).", "r²SCAN response to a field in VASP, with no result, 3 runs: 91 to 8,336 s each on 16 vCPUs (AMD EPYC, Intel Xeon).", "r²SCAN+rVV10 elastic constants in VASP, 6 runs (97 to 103 atoms): 1,064 to 1,875 s each on 16 vCPUs (AMD EPYC, Intel Xeon).", "HSE06 levels in VASP, 4 runs (97 to 103 atoms): 180 to 305 s each on 16 vCPUs (AMD EPYC, Intel Xeon).", "r²SCAN optical spectrum in VASP, 4 runs (97 to 103 atoms): 568 to 872 s each on 16 vCPUs (AMD EPYC).", "r²SCAN response to a field in VASP (103 atoms): 4,642 s on 16 vCPUs (Intel Xeon).", "r²SCAN+rVV10 force constants in VASP (103 atoms): 610 s on 16 vCPUs (AMD EPYC)."]}